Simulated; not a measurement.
{"formula": "K2U3TaO12", "space_group": "C2/m", "property": "magnetic ground state among collinear orders", "method": {"name": "r²SCAN+U (U = 1 eV on uranium)", "program": "dft", "known_error": "On oxides and halides of Ce and uranium we have tested it on only two measured magnets, which are too few to give its error."}, "notes": ["The moments are spins alone, and a site's is that within a sphere whose radius is about 0.4 of its atom's shortest bond.", "A label such as U1 counts that element's sites, in the structure's order.", "The values with spin–orbit coupling rest on a further run, with no atom moved and the spins started along c. All the others leave it out. A small change in an actinide's spin doesn't show that the coupling matters little.", "The moments on uranium are the spins alone, without the orbital moment, which opposes the spin and is usually as large or larger. The real moments on uranium, and their order, may be quite different, or they may vanish.", "In our tests on UO₂, CeO₂ and CeF₃, the gap in r²SCAN+U was about 1 to 3 eV too narrow (against the measured gaps in Chen and Kaltsoyannis, J. Phys. Chem. C 126, 11426, 2022; Lukens et al., Chemical Science, 2023; and Itoh et al., Journal of Luminescence, 2009).", "With spin–orbit coupling a gap in r²SCAN+U is usually too narrow, so it needn't be nearer the real one than the gap without.", "With a U, an order of the f orbitals can distort a crystal far more than it really does."], "caution": "Some of these results are doubtful; see the notes after them.", "values": {"magnetic_order": "antiferromagnetic", "kind_of_order_is_decided_in_this_method": false, "net_moment_μB_per_formula_unit": 0.0, "site_moments_μB": {"U1": [0.88, -0.88]}, "with_spin_orbit": {"sizes_of_spin_moments_μB": {"U": {"from": 0.0, "to": 0.82}}}, "without_it_on_the_same_k_points": {"sizes_of_spin_moments_μB": {"U": {"from": 0.01, "to": 0.88}}}, "list_of_orders": [{"order": "the ground state's order (spins opposed in all of the U1–U1 pairs at 7.66 Å and all at 7.70 Å)", "energy_meV_per_magnetic_atom": -0.3}, {"order": "spins opposed in all of the U1–U1 pairs at 7.66 Å and half at 7.70 Å", "energy_meV_per_magnetic_atom": -0.2}, {"order": "spins opposed in all of the U1–U1 pairs at 7.66 Å and none at 7.70 Å", "energy_meV_per_magnetic_atom": -0.2}, {"order": "parallel spins", "energy_meV_per_magnetic_atom": 0}]}, "structure": {"cell": {"a": 13.187, "b": 7.962, "c": 7.661, "beta": 123.57}, "sites": [["K", "4i", 0.3141, 0, 0.9706], ["U", "2a", 0, 0, 0], ["U", "4f", 0.25, 0.25, 0.5], ["Ta", "2c", 0, 0, 0.5], ["O", "4i", 0.0619, 0, 0.8017], ["O", "4i", 0.3139, 0, 0.5713], ["O", "8j", 0.1229, 0.1744, 0.5618], ["O", "8j", 0.1335, 0.1957, 0.1866]], "relaxed_in": "r²SCAN+U (U = 1 eV on uranium)", "starting_structure": "a calculated one from the Alexandria database"}, "ground_state": {"method": "r²SCAN+U", "program": "dft", "energy_above_hull_meV_per_atom": 73}, "notes_on_the_results": {"notes": ["By their coarse meshes of k-points, the list's energies can be several meV off.", "The crystal's relaxation began in space group R-3m with 18 atoms in the primitive cell, and didn't keep that symmetry.", "The magnetic order is undecided, since the lowest states are too close to rank with confidence. One of them has a net moment of 1.0 μB per formula unit, and the values are for another. Spins are opposed in all of the U1–U1 pairs at 7.66 Å and in all at 7.70 Å. With its spins parallel, the net moment is 1.00 μB per formula unit, which counts the spin outside the spheres too. The spins lie 7.7 Å or more apart and hardly couple, so they would be paramagnetic at all but the lowest temperatures.", "This is the lowest state found from seven collinear starts. The list's distances and energies, per magnetic atom, are from rougher runs with fewer k-points, on the structure relaxed from parallel spins. With the full k-points, and relaxed only where that promised a gain, this state lies 0.3 meV per magnetic atom below parallel spins. Relaxing this order promised next to no gain, so its structure is the one to which the parallel start relaxed. The list leaves out further states, from 0.0 up. The atoms that count as magnetic here are 1/3 of the U.", "The electrons with a U may settle in several states, and this is the lowest that a search found in this cell. The orbitals with a U have less symmetry than the starting structure, and the atoms were free to follow.", "The ground state's band edges weren't searched for again with spin–orbit coupling, so its gap with that may be too wide."]}}